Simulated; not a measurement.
{"formula": "Rb2Ag2HfTe4", "space_group": "C222", "property": "Bader charges", "method": {"name": "r²SCAN+rVV10, with Bader's analysis of the density", "program": "our DFT code", "known_error": "In our tests on over 100 crystals, our DFT code's and VASP's mean charges of an element differed by 0.01 e in the median, and by about 0.3 e at most, in perchlorates, where our DFT code's match a calculation with all the electrons."}, "notes": ["A Bader charge is not an oxidation state: in a salt it's usually smaller, and in an alloy it also counts how the atoms share the space.", "Our own script averages the atoms' charges, and gives any maximum of the density on a bond between two like atoms of a non-metal or metalloid to those atoms.", "The values leave out spin–orbit coupling.", "The remaining notes are on the crystal's structure and ground state.", "r²SCAN+rVV10 puts Cu's and Ag's filled d levels too high, so such a compound's gap is typically 0.6 to 1.1 eV too narrow, and can close."], "structure": {"cell": {"a": 6.461, "b": 14.797, "c": 6.446}, "sites": [["Rb", "4k", 0.25, 0.25, 0.2566], ["Ag", "2a", 0, 0, 0], ["Ag", "2c", 0.5, 0, 0.5], ["Hf", "2b", 0, 0.5, 0], ["Te", "8l", 0.2414, 0.3896, 0.7592]], "relaxed_in": "r²SCAN+rVV10", "starting_structure": "a calculated one, made by putting other elements into a structure from the Materials Project or the Crystallography Open Database and relaxing it with the learned potential PET-OMat"}, "values": {"mean_charges_e": {"Rb": 0.81, "Ag": 0.03, "Hf": 1.72, "Te": -0.85}, "mean_basin_volumes_Å3": {"Rb": 29.9, "Ag": 24.4, "Hf": 16.6, "Te": 45.8}}, "ground_state": {"method": "r²SCAN+rVV10", "program": "our DFT code", "energy_above_hull_meV_per_atom": 0, "magnetic_order": "none"}, "run_times": {"this_property": ["Our DFT code, r²SCAN+rVV10 single point with Bader charges (9 atoms, 128 k-points): 28 s on 4 vCPUs (AMD EPYC)."]}}